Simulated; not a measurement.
{"step": "NH3* → NH2* + H*", "covered_by": "O*, 8 in the cell, or 7.9 a nm²", "face": "Ru(0001)", "about": "Part of a network of reactions for the thermal atomic layer deposition of Ru on itself. The slab was cut from the crystal at rev-vdW-DF2's lattice (a = 2.711, c = 4.276 Å), and is 6.4 Å thick, with its lowest 50% of atoms held. In rev-vdW-DF2's tests of this slab with Cl, CO and an adatom, a finer k-mesh than the energies' moved an energy of adsorption by up to 0.01 eV (0.5%), a wider cell (where the site was the same) by 0.01 eV (0.6%), and more held layers by 0.07 eV (3.3%), where the percentages are of those energies' mean size.", "method": "Plane-wave PAW DFT in our DFT code. rev-vdW-DF2 made the structures and vibrations, from starts that learned potentials proposed, and r²SCAN+rVV10, optB88-vdW and RPBE are single points on those structures. optB88-vdW is close kin to rev-vdW-DF2, so their agreement shows little. RPBE has no dispersion, so it binds large fragments too weakly, to the slab and to each other. A star marks what is adsorbed. Energies are electronic, with no zero-point energy unless they say so. PET-MAD ran with D3 dispersion. The slab is Ru64, with its lowest 32 atoms held, in a cell of 1.02 nm² by 22.5 Å, with a dipole correction. Its k-mesh is 2×2 shifted for structures and 3×3 shifted for energies, which are extrapolated from a Gaussian smearing of 0.2 eV. Each energy had a search for lower electronic states. rev-vdW-DF2's also tested for a magnet, and the other methods have spin only where it found one. In a bond or a structure the slab's atoms are marked (s) and the layer's (l), and z is from the slab's highest atom under the layer alone. Atoms count as bonded within 1.22 times the sum of their covalent radii plus 0.1 Å, and hollows of different stacking aren't told apart. Wavenumbers are with the slab held still, so by the reduced mass the stretch of a bond to one of its atoms is too low, by up to about half where that atom is much the lighter. The layer is held still too, so the stretch of a heavy atom's bond to one of its light atoms can be several times too low. The layer's copies are spectators, and whatever the equation names is added to them. Every structure has that same count, which stay whole on the slab but are arranged anew, and its energy is taken against the layer alone, as its own search arranged it, which needn't be the lowest way. What is added can squeeze the spectators into the rest of a small cell, which can cost more than on a wide face at this coverage. Only a metal atom that is added, bare or in a complex, may bond to spectators, and not if one of its ligands is their like. Any other bond to one counts as another species, and so as another step. Whether such a layer would form, or last at a process's temperature, isn't tested here. Each reactant and product is at its lowest found, in a cell of its own with the whole layer.", "the_layer_alone_in_rev-vdW-DF2": {"copies_by_their_bonds": {"O to 3 Ru": 8}}, "search": "The learned potential PET-MAD began 18 scans and 40 guesses with the bonds half made, tried tops in 112 further arrangements of the spectators, and refined the lowest. DFT tried 2 of its lowest paths, and a lower one may exist. Moves between sites, of the spectators too, are taken to be faster than the step.", "known_errors": ["Against 15 barriers of small molecules on Ru, Rh, Ir and NiAl, derived from measurements (three are those of functionals that match molecular beams, one of them RPBE), the mean absolute error was 0.41 eV (46% of the mean size) in rev-vdW-DF2, 0.50 (55%) in r²SCAN+rVV10, 0.35 (39%) in optB88-vdW and 0.16 (18%) in RPBE. On average rev-vdW-DF2 put the 7 from the gas 0.56 eV (77%) too low, the 5 splittings on the surface 0.29 eV (31%) too low and the 3 recombinations 0.28 eV (22%) too high. In rev-vdW-DF2, 29 differences between them of over 0.2 eV (0.87 on average) were 58% off, and 86% had the right sign. So rev-vdW-DF2 missed our pass mark (0.2 eV and 25%, with differences under 50% off and 85% right in sign). RPBE met it. Trends between faces are barely tested. No measured case had a halogen, a precursor or a large ligand, or was on Mo or a silicide.", "That check is of clean faces. Among spectators only two values were checked, water's binding among O on Ru and CO's barrier to burning among O on Rh (with 0.44 of a layer, against the measured 0.5), and the mean absolute error was 0.18 eV (20% of the mean size) in rev-vdW-DF2, 0.33 (37%) in r²SCAN+rVV10, 0.18 (21%) in optB88-vdW and 0.27 (30%) in RPBE. These are too few for a pass.", "A lower arrangement may exist. A fragment that is no step's reactant has seldom had such a start.", "Of 161 random states and tops on covered faces, a search twice as long from another seed found one lower by over 0.1 eV for 29 (18%), by 1.12 eV at most, and only a higher one for 25. It found one for 1 of the 2 that had none.", "In 14 random cases with no spin in the narrower cells, VASP's r²SCAN+rVV10 gave the saddles' heights over their two ends within 0.008 eV of this program's on average (1.0% of their mean size), and 0.04 eV at worst."], "outcome": "The top is a saddle that was converged on DFT's forces, with a negative curvature along its mode. DFT relaxations from its two sides gave the structures before and after it. Those could stop at 0.05 eV/Å, so either may be a shelf and no true minimum.", "top_above_the_reactants_eV": {"covered": {"rev-vdW-DF2": 1.78, "r²SCAN+rVV10": 1.9, "optB88-vdW": 1.84, "RPBE": 1.85, "range": "0.12 eV, 7% of their mean size (0.12 eV without RPBE)"}, "clean": {"rev-vdW-DF2": 1.21, "r²SCAN+rVV10": 1.24, "optB88-vdW": 1.27, "RPBE": 1.36}}, "top_above_the_free_molecule_eV": {"covered": {"rev-vdW-DF2": 0.34, "r²SCAN+rVV10": 0.3, "optB88-vdW": 0.4, "RPBE": 1.02, "range": "0.72 eV, 140% of their mean size (0.10 eV without RPBE)", "signs": "agree"}, "clean": {"rev-vdW-DF2": 0.03, "r²SCAN+rVV10": -0.06, "optB88-vdW": 0.1, "RPBE": 0.72}}, "top_above_the_products_eV": {"covered": {"rev-vdW-DF2": 1.0, "r²SCAN+rVV10": 1.1, "optB88-vdW": 0.97, "RPBE": 0.97, "range": "0.13 eV, 13% of their mean size (0.13 eV without RPBE)"}, "clean": {"rev-vdW-DF2": 1.39, "r²SCAN+rVV10": 1.48, "optB88-vdW": 1.39, "RPBE": 1.38}}, "reaction_energy_eV": {"covered": {"rev-vdW-DF2": 0.78, "r²SCAN+rVV10": 0.8, "optB88-vdW": 0.87, "RPBE": 0.88, "range": "0.10 eV, 12% of their mean size (0.09 eV without RPBE)", "signs": "agree"}, "clean": {"rev-vdW-DF2": -0.18, "r²SCAN+rVV10": -0.24, "optB88-vdW": -0.12, "RPBE": -0.01}}, "rise_of_the_top_from_the_clean_face_eV": {"rev-vdW-DF2": 0.32, "r²SCAN+rVV10": 0.36, "optB88-vdW": 0.3, "RPBE": 0.3, "range": "0.06 eV, 19% of their mean size (0.06 eV without RPBE)", "signs": "agree"}, "rates": {"about": "By transition-state theory, at kT/h over the highest in free energy of the top and the two sides, with no tunnelling, diffusion or count of equivalent paths. Where two fragments meet, a constant is per site, and is to be multiplied by both coverages. The adsorbate's atoms vibrate harmonically on a rigid slab, with imaginary modes and those under 50 cm⁻¹ raised to that, which understates the entropy of what is loosely bound. They leave out the layer's own vibrations and the entropy of its arrangements.", "°C": [200, 300, 400], "forward": {"rev-vdW-DF2_zero_point_change_to_the_top_eV": -0.28, "rev-vdW-DF2_prefactor_over_the_top_at_300_°C_per_s": "1.1e+13", "log10_rate_constant_per_s": {"rev-vdW-DF2": [-3.1, -0.2, 1.9], "r²SCAN+rVV10": [-4.4, -1.2, 1.0], "optB88-vdW": [-3.7, -0.7, 1.4], "RPBE": [-3.8, -0.8, 1.4], "range": [1.3, 1.0, 0.9], "range_without_RPBE": [1.3, 1.0, 0.9]}}, "backward": {"rev-vdW-DF2_zero_point_change_to_the_top_eV": -0.11, "rev-vdW-DF2_prefactor_over_the_top_at_300_°C_per_s": "4.0e+13", "log10_rate_constant_per_s": {"rev-vdW-DF2": [4.0, 5.8, 7.0], "r²SCAN+rVV10": [3.0, 4.9, 6.3], "optB88-vdW": [4.4, 6.1, 7.3], "RPBE": [4.3, 6.0, 7.2], "range": [1.4, 1.2, 1.0], "range_without_RPBE": [1.4, 1.2, 1.0]}}, "from_the_gas": {"about": "Of an ideal gas that is trapped at every collision, and then either leaves or takes this step, on 15 sites a nm². It assumes a free way to where the path begins, which may be a ready hole in the layer, so the real chance may be orders of magnitude lower.", "collisions_per_site_and_s_at_10_Pa": [20000.0, 18000.0, 16000.0], "log10_chance_per_collision_if_the_way_in_is_free": {"rev-vdW-DF2": [-5.1, -4.6, -4.3], "r²SCAN+rVV10": [-4.7, -4.3, -3.9], "optB88-vdW": [-5.7, -5.2, -4.7], "RPBE": [-12.3, -10.6, -9.3], "range": [7.6, 6.3, 5.4], "range_without_RPBE": [1.0, 0.9, 0.8]}}}, "in_rev-vdW-DF2": {"apart": {"NH3*": "N to 1 Ru", "H*": "H to 3 Ru", "NH2*": "N to 2 Ru"}, "along_the_path": {"before": {"eV_against_the_top_on_the_structures_mesh": -1.73, "parting_N1–H4_Å": 1.03, "bonded": "N to 1 Ru"}, "top": {"eV_against_the_top_on_the_structures_mesh": 0.0, "parting_N1–H4_Å": 1.66, "bonded": "N to 1 Ru; H to 2 Ru"}, "after": {"eV_against_the_top_on_the_structures_mesh": -0.85, "parting_N1–H4_Å": 2.66, "bonded": "N to 2 Ru; H to 3 Ru"}}, "at_the_top": {"bonds_to_the_slab_Å": {"N1–Ru(s)": [2.02], "H4–Ru(s)": [1.87, 2.0]}, "own_bonds_Å": {"N1–H2": 1.02, "N1–H3": 1.02}, "bader_charge_e": -0.2, "bader_charges_e": {"N1": -1.0, "H2": 0.39, "H3": 0.39, "H4": 0.01}, "work_function_eV": {"the_layer_alone": 6.06, "with_it": 5.63}, "wavenumbers_cm-1": "932i 153 187 328 353 528 666 741 949 1470 3382 3504", "to_the_nearest_spectators_Å": ["H3–O(l) 2.61", "H4–O(l) 2.64", "H4–O(l) 2.69"], "structure_Å": "N1 0.00 0.00 1.93; H2 0.84 -0.01 2.50; H3 -0.86 -0.04 2.48; H4 0.08 -1.46 1.14; Ru(s) 0.02 0.11 -0.09; Ru(s) 1.32 -2.28 0.01; O(l) -2.63 -1.44 1.17; O(l) 2.72 -1.39 1.17; O(l) 1.37 -3.82 1.28"}}, "run_times": ["a search for a fragment's layers with the learned potential PET-MAD (82 atoms): 707 s on 16 vCPUs (AMD EPYC).", "anneals by molecular dynamics, and relaxations with a learned potential, and not DFT (72 atoms): 100 s on one shared H100.", "relaxations with a learned potential, and not DFT (72 atoms): 1 s on one shared H100.", "rev-vdW-DF2 relaxation of a slab in our DFT code, 4 runs (72 atoms): 32 to 37 s each on 16 vCPUs (AMD EPYC).", "rev-vdW-DF2 single point on a slab in our DFT code, with a search for lower electronic states, 3 runs (72 to 76 atoms): 19 to 242 s each on 16 vCPUs (AMD EPYC).", "a search for a fragment's poses with the learned potential PET-MAD (68 atoms): 71 s on 16 vCPUs (AMD EPYC).", "a search for a step's saddles with the learned potential PET-MAD, 2 runs (68 to 76 atoms): 505 to 636 s each on 16 vCPUs (AMD EPYC).", "a search for a fragment's poses among spectators with the learned potential PET-MAD (76 atoms): 87 s on 16 vCPUs (AMD EPYC).", "rev-vdW-DF2 search for a saddle and its ends in our DFT code, with the learned potential PET-MAD choosing the steps (76 atoms): 511 s on 16 vCPUs (AMD EPYC).", "r²SCAN+rVV10 single point on a slab in our DFT code, with a search for lower electronic states, 2 runs (72 to 76 atoms): 121 to 129 s each on 16 vCPUs (AMD EPYC).", "optB88-vdW single point on a slab in our DFT code, with a search for lower electronic states, 2 runs (72 to 76 atoms): 36 to 45 s each on 16 vCPUs (AMD EPYC).", "RPBE single point on a slab in our DFT code, with a search for lower electronic states, 2 runs (72 to 76 atoms): 29 to 41 s each on 16 vCPUs (AMD EPYC).", "rev-vdW-DF2 force constants of an adsorbate by finite differences in our DFT code (76 atoms): 355 s on 16 vCPUs (AMD EPYC)."]}